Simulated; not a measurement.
{"material": "amorphous SiO₂/largely crystalline HfO₂ with an oxide layer of 75% Ge and 25% Pm", "family": "dipole layers between amorphous silica and largely crystalline hafnia", "design": {"dopant": "Ge", "codopant": "Pm", "share": 25}, "added_cations_1e14_per_cm2": {"Ge": 5.44, "Pm": 1.81}, "method": "Learned potentials made this structure. NEP89 quenched the two films, and PET-MAD relaxed them, and then, with every mass set to 25 u, melted the middle of the stack at 5000 K, held it at 3200 K for 4.5 ps, cooled it to 1400 K in 9 ps and then to 100 K, and relaxed it. r²SCAN in our DFT code at 500 eV (PAW, Γ point, dipole correction) then relaxed it for up to 12 steps, towards 0.12 eV/Å. Atoms tagged 0 stayed where the potentials put them, and those tagged 2 moved as one body. The undoped stacks' and crystalline oxides' values were calculated beforehand in our DFT code, with the same PAW files. A threshold shift is the vacuum step of a blank, which is the same stack with a layer of HfO₂, less this stack's. The learned potential is poor for open 4f shells, so it melted La in place of Pm, and only the DFT relaxation tells the two apart. There Pm is trivalent, with its 4f electrons held in the core, so their levels are left out of the gap.", "check_against_measurements": "This method missed its check: for six elements, differences between mean shifts were 0.32 V off, where 0.25 was allowed and predicting no change gives 0.44. That supports a large change's direction, and not its size. The other quantities are unchecked. No measured shift was compared for Ge. No measured shift was compared for Pm.", "limits": "There is no silicon channel, gate metal or fixed charge, and the layer was put at the interface by hand. The potentials have no explicit long-range electrostatics. PET-MAD's energies favour large dipoles more than r²SCAN's do, so it probably exaggerates differences between layers. The slab's free faces can set its gap. The melt's height is fixed by an assumed volume for each oxide, which the added thickness mostly repeats.", "note": "This is one small glass. Its step scatters from glass to glass by 0.6 to 1.2 V, depending on the layer, so only the mean of many is a prediction. A state's shares are as our DFT code divides it among the atoms, and another division would give other shares.", "caution": "Some of these results are doubtful; see the notes after them.", "zero_of_the_shifts": "The blank only adds HfO₂ to HfO₂, which should shift nothing, yet its vacuum step lies 0.26 ± 0.05 V from that of the stack with no layer, for an unknown cause. So the zero of these shifts is unsure by about that much, and those from the blank were mostly more negative than the measured ones. This layer's mean shift is negative from the blank and positive from the stack with no layer, so the calculation doesn't show which way it moves a threshold.", "threshold_shift_of_all_cells_V": {"mean": -0.128, "standard_error": 0.075, "cells": 126, "mean_from_the_stack_with_no_layer": 0.147}, "r2SCAN": {"vacuum_step_hafnia_less_silica_eV": -0.804, "slab_gap_eV": 3.42, "highest_filled_state_shares": {"O": 0.96, "Si": 0.0, "Hf": 0.04, "Pm": 0.0, "Ge": 0.0}, "lowest_empty_state_shares": {"O": 0.58, "Si": 0.03, "Hf": 0.14, "Pm": 0.04, "Ge": 0.22}, "threshold_shift_V": 0.257, "largest_force_left_eV_per_angstrom": 0.058, "dopants": {"Ge": {"effective_coordination_number": 4.11, "oxygen_bond_angstrom": 1.764, "share_of_its_oxygens_on_Si": 0.3, "share_of_its_oxygens_on_Hf": 0.61}, "Pm": {"effective_coordination_number": 4.76, "oxygen_bond_angstrom": 2.361, "share_of_its_oxygens_on_Si": 0.3, "share_of_its_oxygens_on_Hf": 0.5}}, "Si_O_Si_bridges": 42, "oxygens_on_one_Si": 12, "O_O_bonds": 0}, "structure_from_the_learned_potentials": {"cell_angstrom": [10.5, 10.5, 29.0], "elements": "O O Si Si O O O O O Si O O O Si Si Si O O Si O Si O O Si O Si O Si O O O O O O O Si Si O Si O Si Si Si O O O Si Si O Si O O O O Si O O Si O O O O O O Si O O O O O Si O Hf O O O O Hf Hf Hf O O O O O Hf O Hf O Hf O O O O Hf Hf O O Hf O O O Hf Hf Hf O O O O Hf O O Hf O O Hf Hf O O O O O O O O Hf O Hf O O O O Hf O O O Hf Hf O Hf O O Hf O O O Pm O O Ge O Ge O Ge O O O O O O O Ge Ge Pm O O Ge", "tags": "01011100010100111110101100111011011000000010000101000001101110110101001122121222111121212111222212121112122211222112112212211112111212212221121211111111111111111111111", "positions_angstrom": [[4.548, 9.423, 6.212], [9.965, 3.64, 9.152], [1.286, 8.733, 8.821], [0.551, 2.533, 9.684], [0.982, 7.5, 15.55], [3.896, 1.3, 10.739], [8.358, 1.677, 8.382], [8.595, 7.397, 7.676], [8.01, 4.345, 7.488], [5.086, 7.047, 9.905], [7.079, 8.586, 5.723], [10.316, 1.762, 10.869], [4.397, 6.359, 8.599], [4.321, 5.8, 7.103], [3.377, 8.205, 12.27], [3.524, 0.712, 12.191], [8.572, 8.959, 9.69], [6.259, 3.419, 11.955], [9.263, 5.814, 11.9], [0.946, 1.65, 8.365], [9.306, 7.575, 9.171], [2.76, 8.645, 8.134], [6.65, 0.552, 9.83], [7.715, 3.402, 12.605], [8.089, 6.135, 5.496], [7.242, 4.876, 6.143], [6.006, 8.337, 9.62], [3.513, 2.538, 9.761], [3.989, 1.675, 13.374], [6.336, 0.711, 5.24], [3.876, 7.474, 10.938], [2.199, 4.794, 14.214], [6.229, 2.314, 7.28], [4.112, 9.686, 12.405], [0.279, 6.254, 17.679], [0.662, 1.818, 6.754], [0.393, 9.435, 6.147], [3.767, 2.085, 8.214], [6.037, 2.273, 5.682], [2.039, 2.406, 6.178], [8.977, 3.139, 7.951], [6.831, 1.205, 8.28], [1.056, 9.768, 11.714], [0.237, 0.528, 5.848], [6.647, 10.227, 7.659], [4.456, 2.57, 5.541], [3.451, 2.866, 6.797], [7.074, 9.469, 10.237], [1.895, 8.942, 5.705], [0.699, 4.378, 13.632], [9.952, 2.892, 6.669], [6.951, 3.549, 5.171], [3.434, 4.455, 7.079], [9.718, 8.455, 5.553], [8.378, 7.651, 6.088], [4.556, 3.739, 10.023], [0.512, 2.842, 13.206], [3.227, 8.516, 6.56], [1.761, 8.43, 12.33], [0.254, 5.466, 12.477], [1.913, 0.557, 12.233], [3.613, 6.975, 6.232], [7.015, 9.354, 11.843], [5.948, 5.85, 10.638], [6.135, 9.835, 6.162], [9.104, 6.589, 10.499], [0.512, 7.299, 8.998], [8.425, 6.542, 13.173], [0.296, 9.447, 7.76], [5.799, 5.492, 6.537], [5.263, 4.5, 11.242], [1.317, 9.633, 10.135], [1.428, 0.115, 22.3], [5.263, 8.869, 21.82], [7.827, 3.394, 17.514], [0.059, 0.118, 23.772], [1.451, 7.138, 20.15], [9.265, 1.864, 23.4], [1.427, 7.115, 22.298], [9.265, 8.863, 23.402], [1.191, 4.03, 19.951], [4.149, 6.897, 19.098], [8.987, 8.331, 18.554], [3.977, 3.959, 19.438], [5.308, 7.118, 23.778], [4.222, 5.306, 14.3], [8.12, 0.114, 23.828], [1.393, 5.509, 16.152], [2.54, 1.865, 22.016], [5.347, 5.292, 19.794], [3.462, 6.345, 16.024], [1.337, 9.98, 19.797], [0.06, 7.118, 23.773], [8.119, 3.615, 23.827], [4.012, 8.863, 23.403], [6.676, 7.115, 22.305], [4.929, 3.616, 15.059], [0.012, 5.37, 21.815], [2.773, 8.436, 15.409], [7.788, 1.865, 22.016], [8.407, 8.589, 15.442], [10.404, 4.676, 15.038], [7.4, 1.933, 19.329], [1.427, 3.615, 22.299], [7.386, 8.713, 19.575], [8.119, 7.114, 23.829], [5.308, 0.117, 23.777], [7.788, 5.366, 22.015], [8.397, 5.992, 16.26], [0.485, 0.792, 18.547], [7.79, 8.864, 22.016], [5.308, 3.617, 23.779], [4.012, 5.364, 23.405], [9.287, 1.562, 19.093], [8.74, 5.438, 19.165], [4.012, 1.864, 23.405], [4.993, 10.411, 17.485], [6.641, 7.009, 20.228], [0.013, 8.869, 21.816], [5.262, 5.37, 21.821], [0.352, 1.788, 16.663], [0.059, 3.616, 23.771], [2.867, 3.616, 23.827], [6.601, 1.095, 17.688], [2.967, 8.534, 17.48], [9.726, 7.985, 16.728], [4.175, 10.125, 19.222], [6.677, 0.114, 22.305], [7.014, 0.111, 20.162], [6.652, 3.683, 20.101], [6.182, 8.672, 17.975], [2.868, 0.114, 23.827], [2.823, 8.701, 19.531], [0.012, 1.87, 21.814], [2.541, 8.865, 22.012], [2.163, 4.179, 17.317], [9.264, 5.365, 23.401], [6.676, 3.615, 22.305], [5.261, 1.87, 21.821], [0.161, 5.712, 19.65], [2.023, 10.197, 14.927], [2.866, 7.114, 23.826], [4.885, 7.243, 17.288], [2.54, 5.365, 22.014], [8.335, 1.938, 12.845], [10.088, 10.118, 12.245], [6.72, 9.129, 13.998], [9.851, 0.774, 14.437], [6.152, 5.657, 17.837], [4.772, 1.876, 14.925], [4.263, 4.968, 12.397], [7.85, 5.097, 17.746], [3.994, 1.206, 16.325], [0.617, 0.443, 15.589], [3.681, 7.476, 13.696], [8.605, 4.353, 11.69], [2.161, 1.761, 18.808], [0.17, 9.814, 16.964], [7.696, 4.025, 14.18], [2.024, 3.102, 10.106], [6.313, 0.982, 14.809], [7.716, 5.774, 14.607], [2.461, 3.434, 18.839], [8.212, 2.016, 15.715], [6.072, 6.364, 14.733], [4.82, 8.896, 15.854], [10.057, 1.42, 12.598]]}, "structure_after_r2SCAN": {"cell_angstrom": [10.5, 10.5, 29.0], "elements": "O O Si Si O O O O O Si O O O Si Si Si O O Si O Si O O Si O Si O Si O O O O O O O Si Si O Si O Si Si Si O O O Si Si O Si O O O O Si O O Si O O O O O O Si O O O O O Si O Hf O O O O Hf Hf Hf O O O O O Hf O Hf O Hf O O O O Hf Hf O O Hf O O O Hf Hf Hf O O O O Hf O O Hf O O Hf Hf O O O O O O O O Hf O Hf O O O O Hf O O O Hf Hf O Hf O O Hf O O O Pm O O Ge O Ge O Ge O O O O O O O Ge Ge Pm O O Ge", "tags": "01011100010100111110101100111011011000000010000101000001101110110101001122121222111121212111222212121112122211222112112212211112111212212221121211111111111111111111111", "positions_angstrom": [[4.548, 9.423, 6.212], [9.973, 3.652, 9.137], [1.286, 8.733, 8.821], [0.558, 2.549, 9.67], [0.989, 7.628, 15.383], [3.93, 1.338, 10.701], [8.358, 1.677, 8.382], [8.595, 7.397, 7.676], [8.01, 4.345, 7.488], [5.12, 7.081, 9.865], [7.079, 8.586, 5.723], [10.312, 1.754, 10.826], [4.397, 6.359, 8.599], [4.321, 5.8, 7.103], [3.432, 8.278, 12.213], [3.538, 0.777, 12.152], [8.597, 8.988, 9.682], [6.264, 3.462, 11.897], [9.301, 5.797, 11.789], [0.946, 1.65, 8.365], [9.306, 7.596, 9.151], [2.76, 8.645, 8.134], [6.653, 0.563, 9.827], [7.72, 3.418, 12.544], [8.089, 6.135, 5.496], [7.242, 4.876, 6.143], [6.046, 8.355, 9.558], [3.522, 2.575, 9.744], [3.966, 1.778, 13.311], [6.336, 0.711, 5.24], [3.916, 7.555, 10.879], [2.233, 4.854, 14.052], [6.229, 2.314, 7.28], [4.146, 9.764, 12.392], [0.281, 6.333, 17.48], [0.662, 1.818, 6.754], [0.393, 9.435, 6.147], [3.767, 2.085, 8.214], [6.037, 2.273, 5.682], [2.039, 2.406, 6.178], [8.977, 3.139, 7.951], [6.831, 1.205, 8.28], [1.079, 9.804, 11.699], [0.237, 0.528, 5.848], [6.647, 10.227, 7.659], [4.456, 2.57, 5.541], [3.451, 2.866, 6.797], [7.091, 9.48, 10.232], [1.895, 8.942, 5.705], [0.744, 4.422, 13.468], [9.952, 2.892, 6.669], [6.951, 3.549, 5.171], [3.434, 4.455, 7.079], [9.718, 8.455, 5.553], [8.378, 7.651, 6.088], [4.573, 3.775, 9.958], [0.544, 2.868, 13.12], [3.227, 8.516, 6.56], [1.817, 8.493, 12.34], [0.326, 5.462, 12.26], [1.934, 0.605, 12.173], [3.613, 6.975, 6.232], [6.999, 9.331, 11.826], [5.986, 5.888, 10.593], [6.135, 9.835, 6.162], [9.057, 6.569, 10.409], [0.512, 7.299, 8.998], [8.518, 6.532, 13.072], [0.296, 9.447, 7.76], [5.799, 5.492, 6.537], [5.28, 4.541, 11.174], [1.337, 9.633, 10.127], [1.408, 0.142, 22.068], [5.242, 8.896, 21.589], [7.846, 3.448, 17.31], [0.039, 0.146, 23.541], [1.452, 7.191, 19.928], [9.244, 1.892, 23.168], [1.407, 7.142, 22.067], [9.244, 8.89, 23.171], [1.198, 4.063, 19.695], [4.155, 6.968, 18.929], [9.003, 8.408, 18.38], [3.97, 4.011, 19.147], [5.288, 7.145, 23.547], [4.247, 5.384, 14.192], [8.099, 0.142, 23.597], [1.388, 5.618, 15.951], [2.519, 1.892, 21.784], [5.331, 5.328, 19.573], [3.45, 6.431, 15.884], [1.374, 10.074, 19.685], [0.04, 7.145, 23.542], [8.099, 3.642, 23.595], [3.992, 8.89, 23.172], [6.656, 7.142, 22.073], [4.974, 3.703, 14.947], [-0.008, 5.398, 21.584], [2.769, 8.563, 15.272], [7.767, 1.892, 21.785], [8.371, 8.711, 15.317], [10.41, 4.803, 14.826], [7.401, 1.982, 19.148], [1.407, 3.642, 22.068], [7.404, 8.75, 19.405], [8.099, 7.141, 23.598], [5.288, 0.144, 23.546], [7.768, 5.393, 21.784], [8.414, 6.081, 16.112], [0.457, 0.857, 18.45], [7.77, 8.891, 21.785], [5.288, 3.644, 23.547], [3.991, 5.391, 23.173], [9.28, 1.64, 19.02], [8.746, 5.5, 18.973], [3.992, 1.891, 23.174], [5.032, 10.479, 17.345], [6.644, 7.04, 20.006], [-0.007, 8.896, 21.585], [5.241, 5.397, 21.59], [0.186, 1.884, 16.589], [0.039, 3.643, 23.54], [2.847, 3.643, 23.595], [6.698, 1.122, 17.456], [2.992, 8.635, 17.32], [9.727, 8.08, 16.549], [4.191, 10.207, 19.066], [6.657, 0.141, 22.074], [6.985, 0.149, 19.936], [6.64, 3.733, 19.876], [6.189, 8.73, 17.814], [2.847, 0.142, 23.596], [2.852, 8.775, 19.387], [-0.008, 1.897, 21.582], [2.521, 8.892, 21.781], [2.126, 4.215, 17.049], [9.244, 5.392, 23.17], [6.656, 3.642, 22.073], [5.241, 1.897, 21.589], [0.173, 5.753, 19.433], [2.049, 10.363, 14.881], [2.846, 7.142, 23.594], [4.89, 7.316, 17.125], [2.519, 5.392, 21.783], [8.325, 1.952, 12.774], [10.116, 10.14, 12.228], [6.634, 9.186, 13.971], [9.844, 0.862, 14.37], [6.15, 5.71, 17.624], [4.805, 1.968, 14.826], [4.262, 5.027, 12.296], [7.851, 5.146, 17.562], [4.046, 1.326, 16.242], [0.615, 0.571, 15.523], [3.77, 7.54, 13.613], [8.635, 4.335, 11.625], [2.171, 1.792, 18.534], [0.199, 9.89, 16.86], [7.707, 4.034, 14.119], [2.03, 3.121, 10.094], [6.314, 1.022, 14.65], [7.751, 5.804, 14.474], [2.454, 3.47, 18.562], [8.174, 2.027, 15.59], [6.116, 6.444, 14.558], [4.841, 8.992, 15.694], [10.05, 1.444, 12.555]]}, "notes_on_the_results": {"known_limit": "Where our DFT code holds a lanthanide's 4f shell in the core, it uses pslibrary's PAW files with an added f projector. That projector was set by agreement with VASP, so a repeat in VASP isn't wholly independent. "}, "run_times": ["melt and quench of 2 cells with the learned potential PET-MAD, 64 runs (167 atoms): 2,065 to 4,726 s each on 4 vCPUs (AMD EPYC, Intel Xeon).", "r²SCAN relaxation in our DFT code, 127 runs (167 atoms): 105 to 1,175 s each on 16 vCPUs (AMD EPYC, Intel Xeon).", "HSE06 single point in our DFT code, 4 runs (167 atoms): 451 to 855 s each on 16 vCPUs (AMD EPYC)."]}